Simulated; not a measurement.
{"formula": "Ag2TcF6", "space_group": "P4_2/mnm", "property": "refractive index and optical absorption", "method": {"name": "r²SCAN by independent particles, moved to HSE06's gap, without excitons, local fields, phonons or spin–orbit coupling", "program": "dft", "known_error": "We have no test on magnets, and in our tests on 54 other crystals with direct gaps over 1.2 eV, it missed the refractive index measured below the gap by 3% on average."}, "notes": ["In a magnet one shift for all transitions is crude, and those within an ion's own shell, which colour many such crystals, are missing.", "The onsets share the error of HSE06's gap. In our one test on a magnet of a 4d or 5d metal HSE06's gap was about 2 eV wider than the measured one, and in 44 magnetic insulators of 3d metals it missed by 0.7 eV on average.", "The remaining notes are on the crystal's structure and ground state.", "r²SCAN can choose the wrong magnetic order, or give one to a crystal that really has none."], "caution": "The crystal's structure or ground state is in some doubt; see the notes after the results.", "values": {"refractive_index_at_long_wavelengths": 1.67, "electronic_permittivity": 2.78, "refractive_index_at_589_nm": 1.7, "refractive_index_at_589_nm_by_polarisation": {"across c": 1.7, "along c": 1.71}, "birefringence_at_long_wavelengths": 0.012, "birefringence_at_589_nm": 0.011, "abbe_number": 28, "onset_of_direct_absorption_at_1_per_μm_eV": 4.13, "onset_above_band_gap_eV": 0.36, "onset_of_direct_absorption_at_10_per_μm_eV": 4.3, "direct_absorption_at_589_nm_per_μm": 0, "efficiency_of_an_ideal_solar_cell_0.5_μm_thick_by_direct_absorption_percent": 0.0}, "structure": {"cell": {"a": 5.224, "c": 10.52}, "sites": [["Ag", "4e", 0, 0, 0.3385], ["Tc", "2a", 0, 0, 0], ["F", "4f", 0.263, 0.263, 0], ["F", "8j", 0.3209, 0.3209, 0.3639]], "relaxed_in": "r²SCAN", "starting_structure": "a calculated one from the Open Quantum Materials Database"}, "ground_state": {"method": "r²SCAN", "program": "dft", "energy_above_hull_meV_per_atom": 0, "magnetic_order": "ferromagnetic", "kind_of_order_is_decided_in_this_method": false}, "notes_on_the_results": {"notes": ["Every transition is moved up by 1.52 eV, which makes the least direct gap 4.07 eV, as in HSE06. The band gap in HSE06 is 3.77 eV, and without a phonon or the flip of a spin nothing is absorbed between the two.", "The transition across r²SCAN's least direct gap, at Γ, is weak: its Kane energy 2|p|²/m is 0.15 eV, as a mean over polarisations (0.00 across c and 0.45 along c). That is summed over the 2 transitions within about 0.03 eV of the lowest. The first transition at that point whose mean Kane energy is 1 eV or more lies 1.80 eV higher.", "Some polarisation reaches 1 per μm at 4.09 eV, and at 4.26 eV all of them do, a spread of 0.17 eV. By axis, it is first reached at 4.26 eV across c and 4.09 eV along c.", "Up to 11 eV, the mean ε₂, smoothed by 0.1 eV, has 5 peaks, of which the lowest in energy and the most prominent are 1.1 at 4.5 eV, 1.5 at 5.3 eV, 2.5 at 7.8 eV and 3.1 at 10.2 eV.", "The remaining notes are on the crystal's structure and ground state.", "The magnetic order is undecided, since the lowest states are too close to rank with confidence.", "The gap depends on the order: in r²SCAN and on the same k-points, another state, with opposed spins and no net moment, has a gap that is 0.14 eV wider.", "Without a U, the gap in r²SCAN of a compound with moments on an open d shell can be several times too narrow."]}, "run_times": {"this_property": ["HSE06 single point with band energies (18 atoms, 32 k-points, bands at 1 k-point, spin-polarised): 34 s on 16 vCPUs (Intel Xeon).", "r²SCAN single point with independent-particle optics (18 atoms, 128 k-points, 168 bands, k·p interpolation between the k-points, spin-polarised): 82 s on 4 vCPUs (AMD EPYC).", "r²SCAN single point with independent-particle optics (18 atoms, 128 k-points, 1 k-point for the optics, 40 empty bands, spin-polarised): 49 s on 4 vCPUs (AMD EPYC).", "Together these used 18 vCPU-minutes."]}}